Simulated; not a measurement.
{"material": "VCoSi on ZnO(10-10)", "family": "contacts to zinc oxide and gallium oxide", "design": {"semiconductor": "ZnO", "face": "(10-10)", "contact": "VCoSi"}, "name": "VCoSi on ZnO(10-10)", "semiconductor": "ZnO", "semiconductor_face": "(10-10)", "contact": "VCoSi", "contact_structure": "relaxed from COD 8102916", "contact_space_group": "Pnma", "spin": "none, so any magnetic order is left out", "terminating_element": null, "segregated_element": null, "method": "Periodic cells of alternating semiconductor and contact, each with two interfaces and its own orientation of the contact, which takes the strain. The learned potential PET-MAD chose each cell's endings and arrangement. Our DFT code then relaxed all but the semiconductor's middle in r²SCAN (PAW, 480 eV). A barrier joins r²SCAN's Fermi level to the bulk's HSE06 band edges through the electrostatic potential in that middle, with spin–orbit coupling in the valence edge. It and the interface energy are means of the cell's two interfaces. The interface energy is against the bulk semiconductor and the strained contact, whose strain energy is the learned potential's, at the chemical potentials given, which are in the middle of any range that is left free, and against the pure element for any added atoms. That with no reservoir has each cell at the potentials that favour it least, of those that the two crystals allow. A relaxation has settled once its forces are under 0.12 eV/Å and the next step promises under 0.03 eV, or once they are under 0.35 eV/Å and two steps have gained under 0.03 eV.", "check_against_measurements": {"summary": "This method failed its comparison with measurements on such contacts. Against published electron barriers of 28 contacts on ZnO and β-Ga₂O₃, it was 0.57 eV off (root mean square), and 0.28 eV too low on average. The difference between two contacts was 0.75 eV off, which is worse than the 0.25 eV of predicting none, as it makes barriers vary with the metal far more than measured ones do. Compounds and interface energies are unchecked. That comparison came before the search was made to favour stoichiometric faces, and a rerun of most of its cases was still worse than predicting none. The calculated gaps of ZnO and β-Ga₂O₃ are only 2.50 and 4.19 eV, against a measured 3.35 (as quoted in Allen's thesis, University of Canterbury, 2008) and 4.88 (as quoted by Mock et al., Physical Review B 96, 245205, 2017), so hole barriers are probably too low. So these values are this method's, and aren't known to be a real contact's.", "properties": {}}, "notes": ["with one cell, the barrier is that of the arrangement found, and another search could give a different one", "every interface is clean and at 0 K; the search lets the outer 3 to 4 Å of each crystal mix, which for a reactive metal can take up most or all of the contact, as that may be only 11 Å thick", "the search is short and can miss the lowest arrangement, and the barriers have no image lowering or band bending", "the k-mesh is shifted to leave out the zone's centre, so states at a band's very edge aren't sampled; a negative barrier means that the Fermi level lies in the band, and its size is rough", "VASP supplied the band edges' small steps from the k-mesh to the true extrema, and the spin–orbit shift", "in choosing the cells, any more or less O than a stoichiometric face has was priced at whichever end of the semiconductor's range of chemical potentials favours it least"], "caution": "Some of these results are doubtful; see the notes after them.", "electron_barrier_eV": -0.17, "hole_barrier_eV": 2.67, "hse06_band_gap_eV": 2.5, "interface_energy_J_per_m2": 2.07, "interface_energy_with_no_reservoir_J_per_m2": 2.72, "values_are": "means over the cells", "cells_without_a_result": 0, "barrier_standard_error_eV": 0.27, "barrier_standard_error_is": "from the 0.27 eV by which such a contact's cells usually scatter", "chemical_potentials_against_the_elements_eV": {"Zn": -1.64, "O": -1.64, "V": -0.55, "Co": -0.55, "Si": -0.55}, "cells": [{"contact_face": "(100)", "contact_strains_percent": [-0.9, -4.3], "area_angstrom2": 67.7, "formula": "Co30O56Si30V35Zn56", "electron_barrier_eV": -0.17, "hole_barrier_eV": 2.67, "interface_energy_J_per_m2": 2.07, "rough_electron_barriers_at_the_semiconductors_upper_and_lower_faces_from_the_field_in_its_middle_eV": [-0.24, -0.09], "k_mesh": [4, 4, 1], "largest_force_eV_per_angstrom": 0.056, "relaxation_settled": true, "thickest_mixed_layer_angstrom": 0.0, "contact_atoms": 95, "contact_atoms_over_3.6_angstrom_from_the_semiconductors": 64, "structure_from_the_learned_potential": {"lattice_angstrom": [[6.478, 0.0, 0.0], [0.0, 10.451, 0.0], [0.013, -4.368, 36.574]], "species": ["V", "V", "V", "V", "V", "V", "Co", "Co", "Co", "Si", "Si", "Si", "Si", "Si", "Si", "Co", "Co", "Co", "V", "V", "V", "V", "V", "O", "O", "Zn", "Zn", "Zn", "O", "O", "Zn", "Zn", "O", "Zn", "O", "O", "Zn", "O", "Zn", "O", "O", "O", "Zn", "O", "Zn", "Zn", "Zn", "Zn", "O", "Zn", "O", "Zn", "O", "Zn", "O", "Zn", "O", "Zn", "O", "Zn", "O", "Zn", "O", "Zn", "O", "Zn", "O", "Zn", "O", "Zn", "O", "Zn", "O", "Zn", "O", "Zn", "O", "Zn", "O", "Zn", "O", "Zn", "O", "Zn", "O", "Zn", "O", "Zn", "O", "Zn", "O", "Zn", "O", "Zn", "O", "Zn", "O", "Zn", "O", "Zn", "O", "Zn", "O", "Zn", "O", "Zn", "O", "Zn", "O", "Zn", "O", "Zn", "Zn", "O", "Zn", "Zn", "O", "O", "O", "Zn", "Zn", "O", "O", "O", "Zn", "O", "Zn", "Zn", "O", "O", "Zn", "Zn", "Zn", "O", "O", "V", "V", "V", "V", "V", "V", "Co", "Co", "Co", "Si", "Si", "Si", "Si", "Si", "Si", "Co", "Co", "Co", "V", "V", "V", "V", "V", "V", "Co", "Co", "Co", "Si", "Si", "Si", "Si", "Si", "Si", "Co", "Co", "Co", "V", "V", "V", "V", "V", "V", "Co", "Co", "Co", "Si", "Si", "Si", "Si", "Si", "Si", "Co", "Co", "Co", "V", "V", "V", "V", "V", "V", "Co", "Co", "Co", "Si", "Si", "Si", "Si", "Si", "Si", "Co", "Co", "Co"], "cartesian_positions_angstrom": [[1.621, 8.842, -13.855], [1.624, 1.968, -13.821], [1.582, 5.346, -13.789], [5.753, 0.212, -13.67], [5.836, 7.103, -13.61], [5.926, 3.631, -13.57], [3.333, 0.217, -12.923], [3.333, 3.646, -12.873], [3.368, 7.103, -12.864], [4.469, 8.899, -12.405], [4.609, 5.3, -12.291], [4.537, 1.979, -12.186], [1.174, 0.096, -12.178], [1.287, 7.149, -12.058], [1.405, 3.661, -11.834], [0.163, 1.918, -11.708], [6.458, 8.84, -11.548], [0.162, 5.407, -11.38], [2.578, 9.031, -10.946], [2.569, 1.452, -10.877], [2.698, 5.578, -10.847], [5.103, 7.103, -10.756], [5.108, 0.134, -10.573], [3.211, 0.072, -9.746], [6.12, 6.174, -9.536], [0.201, 2.454, -9.413], [0.594, 8.234, -9.32], [2.96, 3.291, -9.277], [2.969, 5.38, -9.115], [5.835, 0.563, -9.055], [3.143, 7.59, -9.042], [6.432, 5.275, -7.714], [0.003, 3.256, -7.66], [3.239, 10.406, -7.57], [0.076, 8.452, -7.445], [3.246, 3.248, -7.358], [6.419, 10.401, -7.3], [3.282, 8.422, -7.322], [3.216, 5.197, -7.131], [1.63, 0.623, -6.624], [1.495, 5.834, -6.552], [4.918, 5.84, -6.554], [4.906, 2.59, -6.576], [4.762, 0.619, -6.513], [1.572, 2.605, -6.557], [4.953, 7.812, -6.495], [1.626, 7.798, -6.432], [4.846, 0.001, -4.63], [4.87, 8.473, -4.663], [4.877, 5.209, -4.642], [4.869, 3.235, -4.712], [1.63, 0.036, -4.675], [1.619, 8.506, -4.637], [1.598, 5.208, -4.637], [1.612, 3.232, -4.704], [3.239, 7.846, -3.74], [3.239, 5.866, -3.74], [3.239, 2.62, -3.74], [3.239, 0.64, -3.74], [6.478, 7.846, -3.74], [6.478, 5.866, -3.74], [6.478, 2.62, -3.74], [6.478, 0.64, -3.74], [6.478, 0.008, -1.87], [6.478, 8.479, -1.87], [6.478, 5.233, -1.87], [6.478, 3.253, -1.87], [3.239, 0.008, -1.87], [3.239, 8.479, -1.87], [3.239, 5.233, -1.87], [3.239, 3.253, -1.87], [4.858, 7.846, -0.935], [4.858, 5.866, -0.935], [4.858, 2.62, -0.935], [4.858, 0.64, -0.935], [1.619, 7.846, -0.935], [1.619, 5.866, -0.935], [1.619, 2.62, -0.935], [1.619, 0.64, -0.935], [1.619, 0.008, 0.935], [1.619, 8.479, 0.935], [1.619, 5.233, 0.935], [1.619, 3.253, 0.935], [4.858, 0.008, 0.935], [4.858, 8.479, 0.935], [4.858, 5.233, 0.935], [4.858, 3.253, 0.935], [6.478, 7.846, 1.87], [6.478, 5.866, 1.87], [6.478, 2.62, 1.87], [6.478, 0.64, 1.87], [3.239, 7.846, 1.87], [3.239, 5.866, 1.87], [3.239, 2.62, 1.87], [3.239, 0.64, 1.87], [3.239, 0.008, 3.74], [3.239, 8.479, 3.74], [3.239, 5.233, 3.74], [3.239, 3.253, 3.74], [6.478, 0.008, 3.74], [6.478, 8.479, 3.74], [6.478, 5.233, 3.74], [6.478, 3.253, 3.74], [1.608, 7.844, 4.613], [1.63, 5.868, 4.66], [1.635, 2.591, 4.639], [1.635, 0.617, 4.715], [4.865, 7.875, 4.659], [4.86, 5.897, 4.639], [4.839, 2.59, 4.641], [4.851, 0.611, 4.718], [4.879, 5.176, 6.429], [1.708, 5.181, 6.479], [1.524, 8.476, 6.498], [4.815, 10.461, 6.586], [1.71, 10.452, 6.589], [1.669, 3.22, 6.547], [4.752, 3.217, 6.556], [4.829, 8.465, 6.616], [6.455, 2.592, 7.191], [3.137, 7.723, 7.241], [0.035, 0.635, 7.352], [0.049, 5.804, 7.326], [3.314, 5.783, 7.444], [6.468, 7.782, 7.492], [3.264, 0.701, 7.693], [3.193, 2.707, 7.701], [0.012, 5.031, 9.084], [2.572, 8.18, 9.108], [6.301, 2.768, 9.183], [6.412, 0.625, 9.285], [3.901, 5.406, 9.33], [3.612, 0.179, 9.536], [2.917, 3.584, 9.556], [6.243, 7.935, 9.664], [4.266, 7.973, 9.901], [1.583, 7.951, 10.654], [1.886, 4.511, 10.835], [5.931, 2.866, 10.91], [5.809, 9.424, 11.003], [5.836, 6.392, 11.03], [3.409, 2.768, 11.396], [3.255, 6.261, 11.563], [3.384, 9.656, 11.692], [4.576, 1.012, 11.997], [4.53, 4.52, 12.09], [1.327, 9.806, 12.293], [4.485, 7.932, 12.36], [1.382, 2.669, 12.342], [1.277, 6.279, 12.479], [0.142, 4.474, 12.918], [0.097, 1.023, 12.952], [0.127, 8.036, 13.024], [2.616, 4.472, 13.668], [2.663, 1.004, 13.672], [2.53, 8.042, 13.746], [4.831, 2.741, 13.859], [4.877, 9.81, 13.917], [4.88, 6.168, 13.933], [0.886, 6.233, 14.676], [0.909, 9.757, 14.621], [0.914, 2.76, 14.591], [6.174, 4.467, 15.162], [6.171, 8.003, 15.2], [6.184, 1.05, 15.18], [2.942, 6.238, 15.424], [2.946, 9.751, 15.452], [2.938, 2.757, 15.426], [4.134, 4.492, 15.981], [4.128, 7.989, 15.982], [4.145, 1.033, 15.987], [1.628, 4.498, 16.699], [1.637, 7.988, 16.708], [1.631, 1.034, 16.703], [5.85, 6.229, 16.927], [5.855, 9.748, 16.927], [5.857, 2.768, 16.935], [3.347, 6.243, 17.651], [3.354, 9.736, 17.66], [3.345, 2.76, 17.654], [4.542, 4.5, 18.207], [4.553, 7.989, 18.193], [4.552, 1.027, 18.205], [1.308, 6.244, 18.451], [1.311, 9.739, 18.444], [1.309, 2.763, 18.456], [0.108, 4.503, 19.0], [0.115, 7.993, 18.988], [0.111, 1.022, 19.001], [2.609, 4.497, 19.727], [2.618, 8.002, 19.718], [2.618, 1.022, 19.721], [4.875, 6.253, 19.941], [4.872, 9.734, 19.945], [4.865, 2.757, 19.957], [0.892, 6.252, 20.67], [0.912, 9.737, 20.667], [0.892, 2.752, 20.674], [6.177, 4.501, 21.222], [6.187, 8.011, 21.203], [6.175, 1.008, 21.225], [2.938, 6.272, 21.453], [2.949, 9.746, 21.47], [2.927, 2.733, 21.488], [4.12, 4.5, 21.969], [4.155, 8.014, 22.044], [4.146, 1.016, 22.047]]}, "structure_relaxed_in_r2scan": {"lattice_angstrom": [[6.478, 0.0, 0.0], [0.0, 10.451, 0.0], [0.015, -4.395, 36.618]], "species": ["V", "V", "V", "V", "V", "V", "Co", "Co", "Co", "Si", "Si", "Si", "Si", "Si", "Si", "Co", "Co", "Co", "V", "V", "V", "V", "V", "O", "O", "Zn", "Zn", "Zn", "O", "O", "Zn", "Zn", "O", "Zn", "O", "O", "Zn", "O", "Zn", "O", "O", "O", "Zn", "O", "Zn", "Zn", "Zn", "Zn", "O", "Zn", "O", "Zn", "O", "Zn", "O", "Zn", "O", "Zn", "O", "Zn", "O", "Zn", "O", "Zn", "O", "Zn", "O", "Zn", "O", "Zn", "O", "Zn", "O", "Zn", "O", "Zn", "O", "Zn", "O", "Zn", "O", "Zn", "O", "Zn", "O", "Zn", "O", "Zn", "O", "Zn", "O", "Zn", "O", "Zn", "O", "Zn", "O", "Zn", "O", "Zn", "O", "Zn", "O", "Zn", "O", "Zn", "O", "Zn", "O", "Zn", "O", "Zn", "Zn", "O", "Zn", "Zn", "O", "O", "O", "Zn", "Zn", "O", "O", "O", "Zn", "O", "Zn", "Zn", "O", "O", "Zn", "Zn", "Zn", "O", "O", "V", "V", "V", "V", "V", "V", "Co", "Co", "Co", "Si", "Si", "Si", "Si", "Si", "Si", "Co", "Co", "Co", "V", "V", "V", "V", "V", "V", "Co", "Co", "Co", "Si", "Si", "Si", "Si", "Si", "Si", "Co", "Co", "Co", "V", "V", "V", "V", "V", "V", "Co", "Co", "Co", "Si", "Si", "Si", "Si", "Si", "Si", "Co", "Co", "Co", "V", "V", "V", "V", "V", "V", "Co", "Co", "Co", "Si", "Si", "Si", "Si", "Si", "Si", "Co", "Co", "Co"], "cartesian_positions_angstrom": [[1.631, 8.877, -13.862], [1.623, 1.974, -13.85], [1.6, 5.395, -13.816], [5.738, 0.256, -13.678], [5.825, 7.135, -13.611], [5.886, 3.657, -13.603], [3.319, 0.252, -12.929], [3.315, 3.669, -12.905], [3.367, 7.145, -12.897], [4.484, 8.947, -12.407], [4.577, 5.322, -12.312], [4.542, 2.026, -12.207], [1.145, 0.123, -12.18], [1.31, 7.145, -12.044], [1.37, 3.694, -11.916], [0.159, 1.949, -11.675], [6.491, 8.829, -11.578], [0.139, 5.419, -11.388], [2.568, 9.075, -10.956], [2.551, 1.49, -10.905], [2.682, 5.554, -10.86], [5.106, 7.138, -10.793], [5.065, 0.209, -10.57], [3.192, 0.118, -9.732], [6.08, 6.171, -9.545], [0.267, 2.412, -9.392], [0.586, 8.234, -9.332], [2.98, 3.296, -9.255], [2.912, 5.396, -9.095], [5.794, 0.533, -9.026], [3.122, 7.563, -9.069], [6.433, 5.287, -7.747], [0.018, 3.268, -7.634], [3.266, 10.412, -7.632], [0.072, 8.459, -7.438], [3.264, 3.268, -7.32], [6.433, 10.408, -7.307], [3.281, 8.427, -7.334], [3.217, 5.219, -7.146], [1.651, 0.62, -6.621], [1.489, 5.848, -6.538], [4.925, 5.848, -6.545], [4.925, 2.589, -6.58], [4.764, 0.621, -6.499], [1.589, 2.607, -6.565], [4.946, 7.821, -6.514], [1.632, 7.817, -6.448], [4.844, -0.005, -4.646], [4.868, 8.469, -4.655], [4.88, 5.211, -4.663], [4.871, 3.238, -4.69], [1.634, 0.036, -4.698], [1.62, 8.507, -4.628], [1.594, 5.209, -4.659], [1.611, 3.231, -4.69], [3.239, 7.846, -3.74], [3.239, 5.866, -3.74], [3.239, 2.62, -3.74], [3.239, 0.64, -3.74], [6.478, 7.846, -3.74], [6.478, 5.866, -3.74], [6.478, 2.62, -3.74], [6.478, 0.64, -3.74], [6.478, 0.008, -1.87], [6.478, 8.479, -1.87], [6.478, 5.233, -1.87], [6.478, 3.253, -1.87], [3.239, 0.008, -1.87], [3.239, 8.479, -1.87], [3.239, 5.233, -1.87], [3.239, 3.253, -1.87], [4.858, 7.846, -0.935], [4.858, 5.866, -0.935], [4.858, 2.62, -0.935], [4.858, 0.64, -0.935], [1.619, 7.846, -0.935], [1.619, 5.866, -0.935], [1.619, 2.62, -0.935], [1.619, 0.64, -0.935], [1.619, 0.008, 0.935], [1.619, 8.479, 0.935], [1.619, 5.233, 0.935], [1.619, 3.253, 0.935], [4.858, 0.008, 0.935], [4.858, 8.479, 0.935], [4.858, 5.233, 0.935], [4.858, 3.253, 0.935], [6.478, 7.846, 1.87], [6.478, 5.866, 1.87], [6.478, 2.62, 1.87], [6.478, 0.64, 1.87], [3.239, 7.846, 1.87], [3.239, 5.866, 1.87], [3.239, 2.62, 1.87], [3.239, 0.64, 1.87], [3.239, 0.008, 3.74], [3.239, 8.479, 3.74], [3.239, 5.233, 3.74], [3.239, 3.253, 3.74], [6.478, 0.008, 3.74], [6.478, 8.479, 3.74], [6.478, 5.233, 3.74], [6.478, 3.253, 3.74], [1.605, 7.839, 4.629], [1.63, 5.864, 4.648], [1.637, 2.589, 4.654], [1.64, 0.617, 4.699], [4.868, 7.877, 4.69], [4.86, 5.898, 4.631], [4.835, 2.586, 4.656], [4.85, 0.606, 4.711], [4.885, 5.194, 6.447], [1.716, 5.179, 6.489], [1.506, 8.477, 6.493], [4.829, 10.448, 6.601], [1.733, 10.449, 6.596], [1.67, 3.216, 6.538], [4.742, 3.227, 6.536], [4.828, 8.451, 6.63], [6.446, 2.593, 7.182], [3.114, 7.713, 7.249], [0.053, 0.642, 7.315], [0.063, 5.789, 7.325], [3.312, 5.784, 7.44], [6.473, 7.764, 7.55], [3.28, 0.712, 7.685], [3.192, 2.718, 7.722], [0.005, 4.923, 9.082], [2.583, 8.233, 9.073], [6.226, 2.768, 9.146], [6.463, 0.633, 9.261], [3.938, 5.384, 9.356], [3.715, 0.179, 9.535], [2.89, 3.587, 9.551], [6.245, 7.937, 9.628], [4.235, 7.977, 9.892], [1.597, 8.008, 10.652], [1.927, 4.544, 10.862], [5.883, 2.839, 10.908], [5.794, 9.425, 10.959], [5.859, 6.401, 10.969], [3.412, 2.791, 11.418], [3.263, 6.273, 11.574], [3.346, 9.645, 11.689], [4.537, 0.997, 12.008], [4.56, 4.545, 12.071], [1.284, 9.831, 12.286], [4.494, 7.944, 12.348], [1.351, 2.666, 12.314], [1.263, 6.308, 12.465], [0.152, 4.488, 12.927], [0.058, 1.039, 12.952], [0.107, 8.047, 13.015], [2.614, 4.482, 13.653], [2.628, 1.01, 13.669], [2.52, 8.063, 13.729], [4.842, 2.766, 13.849], [4.874, 9.817, 13.926], [4.885, 6.175, 13.931], [0.891, 6.242, 14.66], [0.898, 9.771, 14.614], [0.908, 2.766, 14.575], [6.184, 4.478, 15.172], [6.178, 8.009, 15.201], [6.18, 1.06, 15.189], [2.944, 6.249, 15.417], [2.938, 9.757, 15.449], [2.936, 2.766, 15.419], [4.138, 4.504, 15.984], [4.129, 7.998, 15.988], [4.14, 1.041, 15.992], [1.638, 4.508, 16.7], [1.645, 7.993, 16.712], [1.633, 1.043, 16.703], [5.837, 6.238, 16.935], [5.838, 9.753, 16.932], [5.845, 2.777, 16.942], [3.343, 6.25, 17.651], [3.347, 9.745, 17.659], [3.341, 2.772, 17.653], [4.534, 4.507, 18.221], [4.539, 7.997, 18.211], [4.541, 1.037, 18.218], [1.297, 6.25, 18.456], [1.298, 9.746, 18.447], [1.298, 2.771, 18.46], [0.102, 4.509, 19.025], [0.106, 8.0, 19.01], [0.104, 1.032, 19.023], [2.597, 4.5, 19.735], [2.6, 8.007, 19.729], [2.605, 1.034, 19.731], [4.884, 6.255, 19.958], [4.876, 9.745, 19.963], [4.873, 2.765, 19.977], [0.894, 6.258, 20.686], [0.904, 9.746, 20.678], [0.894, 2.762, 20.693], [6.181, 4.508, 21.258], [6.181, 8.014, 21.227], [6.174, 1.017, 21.253], [2.943, 6.271, 21.47], [2.942, 9.748, 21.478], [2.936, 2.745, 21.499], [4.123, 4.508, 22.009], [4.141, 8.018, 22.063], [4.14, 1.017, 22.073]]}}], "notes_on_the_results": {"notes": ["at electron barriers under 0.37 eV the Fermi level is inside r²SCAN's own conduction band, whose electrons may hold the barrier up", "the search could add or remove atoms at the chemical potentials given, as if from a reservoir, and the interface energy includes what that gained; had the two crystals been their only source, with pure elements left over, the same cells would give 2.72 J/m², or less if those elements reacted in turn"]}, "run_times": ["structure search with the learned potential PET-MAD (207 atoms): 714 s on 16 vCPUs (Intel Xeon).", "r²SCAN relaxation in our DFT code (207 atoms): 524 s on 16 vCPUs (AMD EPYC).", "r²SCAN single point in our DFT code (207 atoms): 1,854 s on 16 vCPUs (AMD EPYC)."]}